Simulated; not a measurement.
{"formula": "Tl2InGaSe4", "space_group": "I-4", "property": "refractive index and optical absorption", "method": {"name": "r²SCAN+rVV10 by independent particles, moved to HSE06's gap, without excitons, local fields, phonons or spin–orbit coupling", "program": "dft", "known_error": "In our tests on 54 crystals with direct gaps over 1.2 eV, it missed the refractive index measured below the gap by 3% on average, while Abbe numbers were about a quarter too high, and absorption near the edge was often only half the measured."}, "notes": ["If p, d or f levels of Tl form a band edge, spin–orbit coupling mixes them, which can brighten a weak or forbidden transition, though not one that parity forbids.", "The onsets share the error of HSE06's gap. In our tests on 56 compounds of Tl, Pb or Bi, HSE06 without spin–orbit coupling missed the measured gap by 0.5 eV on average, and was usually too wide.", "Coordinates of k are in the reciprocal axes of the conventional cell.", "The remaining notes are on the crystal's structure and ground state.", "The gap in r²SCAN+rVV10 is typically 20 to 30% too narrow, by our tests.", "With spin–orbit coupling a gap in r²SCAN+rVV10 is usually too narrow, so it needn't be nearer the real one than the gap without."], "caution": "Some of these results are doubtful; see the notes after them.", "values": {"refractive_index_at_long_wavelengths": 2.79, "electronic_permittivity": 7.8, "refractive_index_at_589_nm": 3.17, "refractive_index_at_589_nm_by_polarisation": {"across c": 3.34, "along c": 2.81}, "birefringence_at_long_wavelengths": 0.396, "birefringence_at_589_nm": 0.531, "abbe_number": null, "onset_of_direct_absorption_at_1_per_μm_eV": 2.6, "onset_above_band_gap_eV": 0.29, "onset_of_direct_absorption_at_10_per_μm_eV": 2.78, "direct_absorption_at_589_nm_per_μm": 0, "efficiency_of_an_ideal_solar_cell_0.5_μm_thick_by_direct_absorption_percent": 9.2}, "structure": {"cell": {"a": 7.45, "c": 8.372}, "sites": [["Tl", "2a", 0, 0, 0], ["Tl", "2c", 0, 0.5, 0.25], ["In", "2b", 0, 0, 0.5], ["Ga", "2d", 0, 0.5, 0.75], ["Se", "8g", 0.1737, 0.2659, 0.6257]], "relaxed_in": "r²SCAN+rVV10", "starting_structure": "a calculated one from the Alexandria database"}, "ground_state": {"method": "r²SCAN+rVV10", "program": "dft", "energy_above_hull_meV_per_atom": 64, "magnetic_order": "none"}, "notes_on_the_results": {"notes": ["Every transition is moved up by 0.36 eV, which makes the least direct gap 2.58 eV, as in HSE06. The band gap in HSE06 is 2.32 eV, and without phonons nothing is absorbed between the two.", "The transition across r²SCAN+rVV10's least direct gap, at a point near k = (0.5, 0, 0), is weak: its Kane energy 2|p|²/m is 0.97 eV, as a mean over polarisations (1.1 across c and 0.69 along c). The first transition at that point whose mean Kane energy is 1 eV or more lies 0.59 eV higher.", "The polarisations' onsets lie close together: their spread, from where one reaches 1 per μm to where all do, is 0.02 eV.", "Up to 10 eV, the mean ε₂, smoothed by 0.1 eV, has peaks of 7.8 at 3.0 eV, 11 at 3.8 eV, 11 at 4.8 eV and 11 at 5.7 eV.", "The mean index rises by 0.5268 from 656 to 486 nm, for an Abbe number of 4.1, which doesn't count, since the crystal absorbs at or near those wavelengths.", "Sunlight (AM1.5G) offers 8.7 mA/cm² above the band gap of 2.32 eV, of which a film 500 nm thick on a mirror, with no reflection at its front, absorbs 5.0 by direct transitions. With only the radiative loss of a perfect absorber with that gap, a film's efficiency would be 9.2%.", "Spin–orbit coupling, which is left out, narrows the least direct gap by 0.34 eV, and may move the onsets by as much. A solar cell's efficiency could be far from this one."]}, "run_times": {"this_property": ["HSE06 single point with band energies (8 atoms, 45 k-points, bands at 9 k-points): 12 s on 16 vCPUs (AMD EPYC).", "r²SCAN+rVV10 single point with independent-particle optics (8 atoms, 72 k-points, 36-point k-mesh for the optics, 100 bands, k·p interpolation between the k-points): 40 s on 4 vCPUs (Intel Xeon).", "r²SCAN+rVV10 single point with independent-particle optics (8 atoms, 72 k-points, 1 k-point for the optics, 16 empty bands): 41 s on 4 vCPUs (Intel Xeon).", "Together these used 8.6 vCPU-minutes."]}}